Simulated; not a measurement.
{"formula": "GeIrSe", "space_group": "P2_1", "property": "point defect", "of": {"defect": "Ge vacancy", "site": ["Ge", "2a", 0.1481, 0, 0.1285]}, "method": {"name": "HSE06 supercell at one k-point, with the atoms held where r²SCAN left them after a search in PBEsol, and corrected for its size", "program": "VASP 6.6.1, with our DFT code for the band gap and the permittivities, and pydefect 0.10.1 for the correction"}, "notes": ["This method has missed carriers that trap themselves on low-spin Co in its oxides, so it may miss one on Ir here, and a level near a band edge may in truth be deeper.", "The remaining notes are on the crystal's structure and ground state.", "With spin–orbit coupling a gap in r²SCAN is usually too narrow, so it needn't be nearer the real one than the gap without."], "caution": "Some of these results are doubtful; see the notes after them.", "values": {"host_band_gap_eV": 1.35, "stable_charges": [1, 0, -1], "further_charges_may_be_stable": true, "transition_levels": [{"charges": "+1/0", "above_valence_band_eV": 0.52, "below_conduction_band_eV": 0.83}, {"charges": "0/-1", "above_valence_band_eV": 0.88, "below_conduction_band_eV": 0.47}]}, "structure": {"cell": {"a": 6.167, "b": 6.13, "c": 6.267, "beta": 113.92}, "sites": [["Ge", "2a", 0.1481, 0, 0.1285], ["Ge", "2a", 0.345, 0.494, 0.4279], ["Ir", "2a", 0.2708, 0.139, 0.5432], ["Ir", "2a", 0.2771, 0.64, 0.0442], ["Se", "2a", 0.1539, 0.7529, 0.6243], ["Se", "2a", 0.3368, 0.2591, 0.9382]], "relaxed_in": "r²SCAN", "starting_structure": "a calculated one from the Alexandria database"}, "ground_state": {"method": "r²SCAN", "program": "our DFT code", "energy_above_hull_meV_per_atom": 43, "magnetic_order": "none"}, "notes_on_the_results": {"notes": ["Charges from +2 to −4 were calculated, in a supercell of 72 atoms whose images lie 11.5 Å apart. There, at one mean-value k-point, away from Γ, VASP relaxed 22 defect structures with PBEsol, and then, with r²SCAN, the best at each charge that the defect held. A relaxation stops, often at its first step in the second functional, once it is predicted to gain under 4 meV more in the first or 8 meV in the second, and that gain is counted. One that runs out of steps may have up to 50 meV left. The size correction (after Kumagai and Oba) uses a static permittivity of 24 to 25 by axis. Of two sites it is on the one that is lowest at a charge of 0, by 0.48 eV in PBEsol. Its other charges were started only there, and on another site its levels may differ.", "VASP then ran HSE06 on four of the defect's structures and on the perfect cell, with the atoms held. Those are the states that were stable in r²SCAN or might become so, and the hybrid hasn't tested any other charge. The valence-band top is the perfect cell's highest level, moved by r²SCAN's step from its k-point to the true top, and the gap of 1.4 eV is HSE06's by our DFT code. These values leave out spin–orbit coupling, which narrows the ground state's gap by 0.14 eV.", "As the Fermi level rises through the gap, the defect's charge seems to go from +1 to 0, then −1. (+1/0) lies 0.52 eV above the valence-band top and 0.83 eV below the conduction-band bottom. (0/−1) lies 0.88 eV above the valence-band top and 0.47 eV below the conduction-band bottom.", "Counting from the valence-band top, the study from r²SCAN's energies, in the same gap, has (+1/0) at 0.27 eV; (0/−1) at 1.03 eV.", "At a charge of 0, its 3 nearest Ir (at first 2.47 to 2.55 Å away) move about 0.05 Å outwards, and its nearest Se (at first 2.53 Å away) moves about 0.2 Å inwards. At a charge of −1, with one unpaired electron and 57% of the atoms' spin on two Ir, its 3 nearest Ir (at first 2.47 to 2.55 Å away) move about 0.1 Å outwards, and its nearest Se (at first 2.53 Å away) moves about 0.2 Å inwards. At a charge of +1, with one unpaired electron and 45% of the atoms' spin on two Ir, its 3 nearest Ir (at first 2.47 to 2.55 Å away) move about 0.1 Å outwards, and its nearest Se (at first 2.53 Å away) moves about 0.2 Å inwards.", "The study in r²SCAN has these doubts, which the hybrid hasn't tested. A separate search, for the crystal's doping limits, found this defect lower, with a formation energy at the valence-band top of 4.64 eV at a charge of −2, 6.02 eV at −3 and 7.62 eV at −4, though perhaps on another site. So a stable charge or a level may be missing or wrong here.", "In r²SCAN another spin lay about as low at a charge of 0. The hybrid wasn't run with that spin, so such a charge may be more stable than it seems here.", "The remaining notes are on the crystal's structure and ground state.", "The crystal lies 43 meV per atom above another structure of this formula, one built by analogy with a form of IrGeAs, in space group P2_1/c.", "At its size, the gap in r²SCAN is typically 20 to 40% too narrow, by our tests, and can be under half the real one."], "on_the_method": {"known_error": "This sort of defect wasn't checked systematically, but donors' levels deeper than 0.1 eV were 0.3 eV from measured ones on average, and anion vacancies' 0.5 eV."}}, "run_times": {"this_property": ["Our DFT code, r²SCAN single point (12 atoms, 48 k-points): 11 s on 4 vCPUs (AMD EPYC).", "Our DFT code, HSE06 single point with band energies (12 atoms, 72 k-points, bands at 7 k-points): 3.8 min on 16 vCPUs (AMD EPYC).", "Our DFT code, r²SCAN single point with band energies (12 atoms, 96 k-points, bands at 4 k-points): 20 s on 4 vCPUs (AMD EPYC).", "Our DFT code, r²SCAN DFPT Γ-point phonons, permittivity and Born charges with their ground state (12 atoms, 5×5×5 k-mesh, further k-points of its own for the field's response): 2.1 min on 16 vCPUs (AMD EPYC).", "pydefect, finite-size charge corrections, 27 runs: 2 to 4 s each on 4 vCPUs, summing to 70 s.", "Its runs, timed or not, include those on the perfect crystal, and the semilocal search for the defect's structures."]}}